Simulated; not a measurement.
{"formula": "Fe2Sc2O7", "space_group": "Fd-3m", "property": "plasma frequency and Fermi velocity", "method": {"name": "r²SCAN+U (U = 2.5 eV on Fe)", "program": "The DFT code and BoltzTraP2 26.3.1", "known_error": "In our tests on 28 metals, its plasma frequencies missed the measured ones by 13% in the median and were mostly too high, most of all in the magnets Fe and FeSn, at 1.7 and 2.6 times the measured."}, "notes": ["BoltzTraP2 interpolated the bands from 220 irreducible k-points. The sums over the Fermi surface are at 300 K, without spin–orbit coupling. The plasma frequency is Drude's, unscreened. All electrons are taken to have one mean free path λ, which isn't calculated. Correlations that make electrons heavier are left out.", "These figures depend on the U, and this method can leave a real Mott insulator metallic.", "These are the figures of the magnetic order that is given, and can change much with that order.", "The remaining notes are on the crystal's structure and ground state.", "r²SCAN+U can choose the wrong magnetic order, or give one to a crystal that really has none."], "caution": "The crystal's structure or ground state is in some doubt; see the notes after the results.", "structure": {"origin_choice": 2, "cell": {"a": 9.692}, "sites": [["Fe", "16c", 0, 0, 0], ["Sc", "16d", 0.5, 0.5, 0.5], ["O", "8b", 0.375, 0.375, 0.375], ["O", "48f", 0.3383, 0.125, 0.125]], "relaxed_in": "r²SCAN+U (U = 2.5 eV on Fe)", "starting_structure": "a guess, made by putting other elements into another crystal's structure, and relaxing or resizing it with learned potentials"}, "values": {"plasma_frequency_eV": 2.25, "rms_fermi_velocity_1e5_m_per_s": 3.62, "resistivity_times_mean_free_path_1e-16_ohm_m2": 37.0, "spin_polarisation_of_current_percent": 100}, "ground_state": {"method": "r²SCAN+U", "program": "dft", "energy_above_hull_meV_per_atom": 96, "magnetic_order": "ferromagnetic"}, "notes_on_the_results": {"notes": ["The mean plasma frequency is 2.25 eV for the majority spin and 0.00 eV for the minority spin, which add in squares. In these sums the two spins have 0.15 and 0.00 states per eV and atom. With one relaxation time, the current's spin polarisation is 100%, in favour of the majority spin.", "The remaining notes are on the crystal's structure and ground state.", "The Fe ions lie on a symmetry axis and, by a rough count from the net moment, may have their d level partly filled, and no run started from a Jahn–Teller distortion that alternates from ion to ion. So r²SCAN+U could have missed a gap that needs such a distortion, or an order of the orbitals or charges.", "The crystal comes out as a metal with its U, which suits insulators: a U favours moments, and an order of charges or orbitals that would open a gap can be missed."]}, "run_times": {"this_property": ["r²SCAN+U single point with band energies, 7 runs (22 atoms, 8×8×8 k-mesh, spin-polarised): from 16 s (bands at 20 k-points) to 56 s (bands at 320 k-points) on 16 vCPUs (AMD EPYC), summing to 4.2 min.", "BoltzTraP2, band interpolation and Boltzmann transport, 4 runs (22 atoms): from 2 s (4 bands, 20 irreducible k-points) to 4 s (6 bands, 220 irreducible k-points) on 4 vCPUs (Intel Xeon), summing to 12 s.", "Together these used 69 vCPU-minutes."]}}